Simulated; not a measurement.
{"formula": "K2SrCdBi2", "space_group": "Pmc2_1", "property": "relaxed structure and formation energy", "method": {"name": "r²SCAN+rVV10", "program": "our DFT code"}, "notes": ["A learned potential took the relaxation's first steps, and DFT finished it. No distortion of lower symmetry was looked for, except any that an order of spins or orbitals brings, so the crystal may be unstable against one.", "The hull is built from a list of measured and predicted phases of these elements, in the same method. Most of those were relaxed by a learned potential and then loosely by DFT, which in a few left the potential's cell as it was.", "Without spin–orbit coupling, which lowers free atoms of Tl, Pb, Bi and Po, the cohesive energy is too high.", "A label such as K1 counts that element's sites, in the structure's order.", "The formation energy is relative to bcc K, fcc Sr (ferromagnetic in r²SCAN+rVV10, unlike the real metal; the moments lower that metal by about 8 meV per Sr atom), hcp Cd and rhombohedral Bi.", "Our list of phases has no other structure of this formula, so none was compared.", "Without spin–orbit coupling, the gap in r²SCAN+rVV10 of a compound of Pb, Bi or Po can be far wider than the real one, as it is in PbTe and Bi₂Te₃.", "With spin–orbit coupling a gap in r²SCAN+rVV10 is usually too narrow, so it needn't be nearer the real one than the gap without."], "caution": "Some of these results are doubtful; see the notes after them.", "structure": {"cell": {"a": 5.033, "b": 10.001, "c": 8.319}, "sites": [["K", "2a", 0, 0.1631, 0], ["K", "2b", 0.5, 0.0756, 0.3155], ["Sr", "2a", 0, 0.4559, 0.347], ["Cd", "2b", 0.5, 0.3239, 0.6921], ["Bi", "2a", 0, 0.1821, 0.59], ["Bi", "2b", 0.5, 0.3882, 0.0629]], "relaxed_in": "r²SCAN+rVV10", "before_relaxation": {"source": "a calculated one, made by putting other elements into a structure from the Materials Project or the Crystallography Open Database and relaxing it with the learned potential PET-OMat", "space_group": "Pmc2_1", "cell": {"a": 5.13, "b": 10.195, "c": 8.502}, "sites": [["K", "2a", 0, 0.1641, 0], ["K", "2b", 0.5, 0.0826, 0.3215], ["Sr", "2a", 0, 0.4561, 0.3509], ["Cd", "2b", 0.5, 0.3244, 0.6947], ["Bi", "2a", 0, 0.1828, 0.5942], ["Bi", "2b", 0.5, 0.3895, 0.0654]]}}, "values": {"formation_energy_eV_per_atom": -0.687, "energy_above_hull_meV_per_atom": 0, "cohesive_energy_eV_per_atom": 2.39, "band_gap_eV": 0.14, "gap_is_direct": true, "least_direct_gap_eV": 0.14, "density_g_per_cm3": 5.52, "volume_Å3_per_atom": 34.89, "magnetic_order": "none", "formation_energy_with_spin_orbit_eV_per_atom": -0.675, "band_gap_with_spin_orbit_eV": 0.0, "states_at_fermi_level_with_spin_orbit_per_eV_per_atom": null, "dimensions_of_bonding": 3, "is_polar": true, "nearest_neighbours_Å": {"Cd–Bi": 3.01, "Sr–Bi": 3.4, "K–Bi": 3.42}, "neighbours": {"K1": "4 Bi (3 at 3.42 and 1 at 3.53 Å), 4 K (2 at 3.74 and 2 at 3.79 Å), 2 Cd at 3.93 Å and 2 Sr at 4.02 and 4.11 Å", "K2": "5 Bi (2 at 3.56, 1 at 3.77 and 2 at 4.06 Å), 6 K (2 at 3.74, 2 at 3.79 and 2 at 4.43 Å) and 2 Cd at 4.00 and 4.13 Å", "Sr": "5 Bi (1 at 3.40, 2 at 3.46 and 2 at 3.52 Å), 4 Cd (2 at 3.58 and 2 at 4.04 Å) and 2 K at 4.02 and 4.11 Å [1 more Bi at 4.20 Å]", "Cd": "4 Bi (2 at 3.01, 1 at 3.07 and 1 at 3.15 Å), 4 Sr (2 at 3.58 and 2 at 4.04 Å) and 4 K (2 at 3.93, 1 at 4.00 and 1 at 4.13 Å)", "Bi1": "2 Cd at 3.01 Å (113° apart), 1 Sr at 3.40 Å and 6 K (4 at 3.42 to 3.56 and 2 at 4.06 Å)", "Bi2": "2 Cd at 3.07 and 3.15 Å, 3 K (2 at 3.42 and 1 at 3.77 Å) and 4 Sr (2 at 3.46 and 2 at 3.52 Å)"}, "lowest_mixture_of_other_formulas": [{"formula": "KSr2Cd2Bi3", "space_group": "Pnma", "share_of_atoms": 0.667, "formation_energy_eV_per_atom": -0.738, "structure_is_by_analogy": true}, {"formula": "K3Bi", "space_group": "P6_3/mmc", "share_of_atoms": 0.333, "formation_energy_eV_per_atom": -0.507, "structure_is_from": "the Materials Project"}], "energy_above_that_mixture_meV_per_atom": -26}, "notes_on_the_results": {"notes": ["The values with spin–orbit coupling rest on a further run, with no atom moved. All the others leave it out. In our tests on six compounds, our DFT code and VASP differed by 0.01 eV per atom on average in the coupling's effect on the formation energy. Its states at the Fermi level have no value with spin–orbit coupling, since the mesh of k-points doesn't resolve so few.", "With a gap as narrow as this crystal's, r²SCAN+rVV10 can put the wrong valley lowest, as it does in Ge.", "The relaxed crystal is itself among the listed phases, one from Alexandria.", "No moments survive from a start with parallel spins.", "The band gap is direct, at Γ.", "With spin–orbit coupling it has no gap, as the valence and conduction bands touch."], "on_the_method": {"known_error": "On compounds with a large volume per atom in our tests, it missed measured formation enthalpies by 0.06 eV per atom and volumes by 1.7% on average. Its competing phases and elements may have used any of our builds. Put on one zero, their energies agreed within 0.13 meV per atom in nine of ten, but about one magnetic run in fifty ended in another state."}}, "run_times": {"relaxation_and_ground_state": ["Our DFT code, r²SCAN+rVV10 single point, 6 runs (12 atoms): from 29 s (45 k-points, light settings) to 59 s (96 k-points) on 4 vCPUs (Intel Xeon), summing to 4.6 min.", "Our DFT code, r²SCAN+rVV10 relaxation (12 atoms, 96 k-points, 6 steps): 14 s on 16 vCPUs (AMD EPYC).", "Our DFT code, r²SCAN+rVV10 single point with band energies (12 atoms, 48 k-points, bands at 87 k-points): 32 s on 16 vCPUs (Intel Xeon).", "Our DFT code, r²SCAN+rVV10 single point with band energies, 2 runs (12 atoms, 48 k-points): 32 s (bands at 4 k-points) and 40 s (bands at 8 k-points) on 4 vCPUs (Intel Xeon).", "Our DFT code, r²SCAN+rVV10+SOC single point with band energies, 2 runs (12 atoms, 45 k-points): 25 s (with a search for the band edges over many further k-points) and 26 s (bands at 13 k-points) on 16 vCPUs.", "Our DFT code, r²SCAN+rVV10+SOC single point with density of states (12 atoms, 54 k-points, 432-point k-mesh for the density of states): 6.6 min on 16 vCPUs (Intel Xeon).", "Together these used 2.6 vCPU-hours."]}}